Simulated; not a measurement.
{"material": "P-42₁c Pd₄S(100) on P4/mmm TaRu(111)", "family": "joints between two conductors", "design": {"substrate": "TaRu", "film": "Pd4S", "fit": 1}, "method": "One abrupt interface between two stoichiometric slabs in vacuum, at 0 K, with the film strained to the substrate. Indices are on the axes of each space group's standard setting. Each crystal was relaxed beforehand in r²SCAN+rVV10 in VASP. The learned potential PET-MAD ranked its faces and endings, and with D3 chose the arrangement, and but for magnetic metals and some other magnets set the film's thinning and inner displacements and each slab's far face, which DFT holds as they are. r²SCAN+rVV10 in our DFT code (PAW, 480 eV, dipole correction) relaxed up to 6 Å on each side of the interface, and the same atoms of each slab alone, for up to three pairs of endings. The values are those of the pair with the highest work of separation less the cost of its two cuts, which is the potential's less what the bare slabs gain in DFT.", "check_against_measurements": {"summary": "The works were compared with published values for 30 pairs. The 6 pairs of solid elements, whose values rest on estimated surface energies, were 0.27 J/m² off (root mean square), but the 24 of a metal on a carbide, nitride or boride, mostly measured as liquid drops and then raised by 28% (the median by which the solid metals' calculated surface energies exceed their liquids' measured surface tensions), were 1.3 J/m² too high on average, and their differences hardly beat predicting none (1.15 against 1.26 J/m²). The work functions of 41 faces, nearly all of elements, were 0.31 eV off, and 0.11 eV too low on average. Works between other compounds, and the distance, are unchecked. About a fifth of the library was added after this comparison: most of its magnets, ordered alloys and semimetals, every crystal of over 24 atoms, and those with Pr, Nd or a noble gas.", "properties": {"work of separation": {"bar": "missed, with an error in a change of 1.18 J/m², against a bar of 0.45 and 1.44 for predicting no change", "least_change_taken_as_resolved": "1.45 J/m²"}, "contact potential": {"bar": "missed, with an error in a change of 0.41 eV, against a bar of 0.30 and 0.82 for predicting no change", "least_change_taken_as_resolved": "0.45 eV"}}}, "warnings": ["Nothing tests how far the two crystals would react in time, or whether this interface could be grown. Other faces, endings or oxygen contents can give very different values."], "caution": "Some of these results are doubtful; see the notes after them.", "substrate": {"formula": "TaRu", "space_group": "P4/mmm", "lattice_lengths_A": [3.042, 3.042, 3.378], "face": "(111)", "cells_in_the_ending": 1, "outer_planes_before_relaxing": "Ta, Ru at 0.9 Å, Ta at 1.8 Å, Ru at 2.7 Å", "on_the_relaxed_bare_face": "each element's outermost atom lies at a depth of 0.0 Å for Ta and 0.8 Å for Ru", "bare_work_function_eV": 3.33}, "film": {"formula": "Pd4S", "space_group": "P-42_1c", "lattice_lengths_A": [5.136, 5.136, 5.599], "face": "(100)", "cells_in_the_ending": 1, "outer_planes_before_relaxing": "Pd, Pd₂ at 0.5 Å, Pd at 1.1 Å, S at 1.8 Å", "on_the_relaxed_bare_face": "each element's outermost atom lies at a depth of 0.0 Å for Pd and 1.3 Å for S", "note": "The lattice lengths are the unstrained crystal's, and the bare levels the strained film's.", "bare_work_function_eV": 4.92}, "fit": "3 cells of Pd₄S(100) on 5 of TaRu(111), with [01-1] along [2-1-1], in 86.1 Å² and 145 atoms; the film is strained by +1.1% and −1.3% in the plane and +0.3% along its normal", "values": {"work_of_separation_J_per_m2": 4.76, "shortest_distance_across_A": 2.48, "contact_potential_eV": 1.59}, "standard_errors": {}, "definitions": {"work_of_separation_J_per_m2": "The energy to part the interface into two relaxed slabs, with the film still strained.", "shortest_distance_across_A": "The shortest distance between an atom of the substrate and one of the film.", "contact_potential_eV": "The film's work function less the substrate's, on the bare faces that join."}, "search": ["the learned potential PET-MAD, with D3's dispersion, relaxed 64 placings of 4 pairs of endings, and has a work of separation of 5.02 J/m² for this one", "TaRu ends, before relaxing and in one cell of its face, in Ta, Ru at 0.9 Å, Ta at 1.8 Å, Ru at 2.7 Å", "Pd₄S ends, before relaxing and in one cell of its face, in Pd, Pd₂ at 0.5 Å, Pd at 1.1 Å, S at 1.8 Å"], "other_endings": ["in the same DFT with TaRu ending in Ru, Ta at 0.9 Å, Ru at 1.8 Å, Ta at 2.7 Å, which ranks 0.23 J/m² behind: contact potential +0.36 eV and work of separation 4.51 J/m², with a bare work function of 4.56 eV for TaRu and Pd–Ta nearest across (its joined cell's furthest atom, of Pd, moved 1.43 Å; less sure, for a rearranged joined cell and the start of a reaction or of mixing)", "in the same DFT with Pd₄S ending in S, Pd at 0.8 Å, Pd₂ at 1.3 Å, Pd at 1.8 Å, which ranks 0.92 J/m² behind: contact potential +2.07 eV and work of separation 3.82 J/m², with a bare work function of 5.40 eV for Pd₄S and S–Ta nearest across (its joined cell's furthest atom, of Pd, moved 1.78 Å; less sure, for a rearranged joined cell, the start of a reaction or of mixing and a slab that may have changed form)"], "bonding": "shortest distance across 2.48 Å (Pd–Ta, the film's atom first); contacts within 1.17 times their covalent radii and 0.7 Å of both atoms' shortest: Pd–Ta 34.8 per nm² at 2.48–3.14 Å, Pd–Ru 16.3 per nm² at 2.60–3.20 Å, S–Ta 1.2 per nm² at 2.61 Å", "structure": {"cell_A": [[6.453, 4.005, 0.0], [-8.604, 8.01, 0.0], [0.0, 0.0, 38.4]], "symbols": "Ru Ta Ru Ta Ru Ta Ru Ta Ru Ta Ru Ta Ru Ta Ru Ta Ru Ta Ru Ta Ru Ta Ru Ta Ru Ta Ru Ta Ru Ta Ru Ta Ru Ta Ru Ta Ru Ta Ru Ta Ru Ta Ru Ta Ru Ta Ru Ta Ru Ta Ru Ta Ru Ta Ru Ta Ru Ta Ru Ta Ru Ta Ru Ta Ru Ta Ru Ta Ru Ta S Pd Pd Pd Pd S Pd Pd Pd Pd S Pd Pd Pd Pd S Pd Pd Pd Pd S Pd Pd Pd Pd S Pd Pd Pd Pd S Pd Pd Pd Pd S Pd Pd Pd Pd S Pd Pd Pd Pd S Pd Pd Pd Pd S Pd Pd Pd Pd S Pd Pd Pd Pd S Pd Pd Pd Pd S Pd Pd Pd Pd S Pd Pd Pd Pd", "substrate_atoms": 70, "positions_from_the_learned_potential_A": [[0.0, 9.85, 6.79], [-2.14, 11.26, 7.39], [-2.15, 8.55, 8.47], [0.0, 9.95, 9.2], [-2.15, 11.29, 10.14], [-2.15, 8.67, 11.1], [-6.45, 6.05, 11.97], [-2.15, 11.48, 12.88], [-2.11, 8.77, 13.71], [-6.35, 6.41, 14.67], [-2.18, 11.96, 15.61], [-1.92, 9.24, 16.31], [-6.48, 6.85, 17.28], [-4.13, 7.87, 18.42], [2.15, 5.85, 6.79], [0.01, 7.26, 7.39], [0.0, 4.55, 8.47], [2.15, 5.94, 9.2], [0.0, 7.29, 10.14], [0.0, 4.67, 11.1], [2.15, 6.05, 11.97], [0.0, 7.47, 12.88], [-0.02, 5.01, 13.88], [2.29, 6.33, 14.71], [0.02, 7.55, 15.49], [-0.0, 5.09, 16.56], [2.17, 6.43, 17.36], [-2.21, 4.0, 18.64], [-2.15, 5.85, 6.79], [-4.3, 7.26, 7.39], [-4.3, 4.55, 8.47], [-2.15, 5.94, 9.2], [-4.3, 7.29, 10.14], [-4.3, 4.67, 11.1], [-2.15, 6.05, 11.97], [-4.3, 7.47, 12.88], [-4.32, 4.76, 13.74], [-2.35, 6.3, 14.75], [-4.21, 7.97, 15.76], [-4.41, 5.27, 16.64], [-2.08, 6.57, 17.42], [0.13, 7.93, 18.11], [-4.3, 9.85, 6.79], [2.16, 3.25, 7.39], [-6.45, 8.55, 8.47], [-4.3, 9.95, 9.2], [2.15, 3.28, 10.14], [-6.45, 8.67, 11.1], [-4.3, 10.05, 11.97], [2.15, 3.47, 12.88], [-6.44, 9.06, 13.87], [-4.18, 10.35, 14.65], [2.15, 3.77, 15.6], [-6.46, 9.25, 16.5], [-4.26, 10.56, 17.26], [-0.1, 0.1, 18.4], [0.0, 1.84, 6.79], [-2.14, 3.25, 7.39], [4.3, 4.55, 8.47], [0.0, 1.94, 9.2], [-2.15, 3.28, 10.14], [4.3, 4.67, 11.1], [-0.0, 2.04, 11.97], [-2.15, 3.47, 12.88], [4.28, 4.81, 13.71], [-0.13, 2.43, 14.63], [-2.22, 3.92, 15.81], [4.27, 5.16, 16.51], [-0.06, 2.57, 17.3], [2.16, 3.74, 18.42], [-2.13, 4.56, 31.61], [-2.79, 6.61, 30.73], [-4.1, 4.1, 30.51], [-1.81, 2.62, 30.32], [-0.5, 5.12, 30.07], [-0.33, 1.25, 29.18], [-2.76, 5.35, 28.35], [3.1, 6.64, 27.92], [-0.49, 3.18, 27.77], [-0.07, 5.86, 27.33], [-2.09, 4.28, 26.49], [-2.92, 6.46, 25.81], [-4.06, 3.9, 25.37], [-1.81, 2.26, 25.18], [-0.7, 4.88, 24.75], [-0.3, 0.95, 23.99], [-2.99, 5.49, 22.94], [3.16, 6.7, 22.64], [-0.49, 2.91, 22.68], [-0.21, 5.62, 22.06], [-1.89, 4.13, 21.27], [-3.12, 6.06, 20.04], [1.97, 7.47, 19.99], [4.2, 5.48, 19.18], [0.01, 5.42, 19.14], [-0.7, 9.9, 31.61], [-7.8, 7.94, 30.73], [-2.67, 9.44, 30.51], [-0.38, 7.96, 30.32], [-5.52, 6.46, 30.07], [1.1, 6.59, 29.18], [-1.33, 10.69, 28.35], [-1.92, 7.98, 27.92], [0.94, 8.52, 27.77], [-5.09, 7.19, 27.33], [-0.65, 9.62, 26.49], [-7.94, 7.8, 25.81], [-2.63, 9.24, 25.37], [-0.38, 7.6, 25.18], [-5.67, 6.17, 24.76], [1.19, 6.31, 23.94], [-1.62, 10.8, 23.31], [-1.84, 7.98, 22.93], [0.95, 8.27, 22.56], [-5.23, 7.13, 22.08], [-0.61, 9.64, 21.64], [-7.94, 7.74, 20.75], [-2.04, 9.53, 18.84], [-0.99, 7.65, 20.4], [-5.78, 6.02, 19.65], [2.89, 3.22, 31.61], [2.23, 5.27, 30.73], [0.92, 2.77, 30.51], [-5.4, 9.3, 30.32], [4.52, 3.79, 30.07], [-3.91, 7.93, 29.18], [2.25, 4.02, 28.35], [1.66, 1.3, 27.92], [-4.08, 9.85, 27.77], [4.95, 4.52, 27.33], [2.93, 2.94, 26.49], [2.09, 5.13, 25.81], [0.96, 2.57, 25.37], [-5.39, 8.93, 25.18], [4.38, 3.5, 24.77], [-3.86, 7.52, 23.96], [2.03, 4.12, 23.34], [1.72, 1.28, 22.76], [-4.02, 9.56, 22.61], [4.76, 4.48, 22.06], [2.99, 2.88, 21.7], [2.11, 4.84, 20.73], [0.18, 2.6, 20.02], [-6.26, 9.12, 19.15], [-4.18, 10.73, 19.93]], "relaxed_positions_A": [[0.0, 9.85, 6.79], [-2.14, 11.26, 7.39], [-2.15, 8.55, 8.47], [0.0, 9.95, 9.2], [-2.15, 11.29, 10.14], [-2.15, 8.67, 11.1], [-6.45, 6.05, 11.97], [-2.15, 11.48, 12.88], [-2.12, 8.79, 13.69], [-6.37, 6.46, 14.63], [-2.16, 11.97, 15.66], [-1.95, 9.28, 16.3], [-6.49, 6.81, 17.31], [-4.15, 7.79, 18.38], [2.15, 5.85, 6.79], [0.01, 7.26, 7.39], [0.0, 4.55, 8.47], [2.15, 5.94, 9.2], [0.0, 7.29, 10.14], [0.0, 4.67, 11.1], [2.15, 6.05, 11.97], [0.0, 7.47, 12.88], [-0.01, 5.02, 13.9], [2.26, 6.33, 14.7], [0.04, 7.59, 15.5], [0.0, 5.09, 16.58], [2.19, 6.38, 17.35], [-2.13, 4.04, 18.68], [-2.15, 5.85, 6.79], [-4.3, 7.26, 7.39], [-4.3, 4.55, 8.47], [-2.15, 5.94, 9.2], [-4.3, 7.29, 10.14], [-4.3, 4.67, 11.1], [-2.15, 6.05, 11.97], [-4.3, 7.47, 12.88], [-4.32, 4.77, 13.71], [-2.34, 6.3, 14.75], [-4.23, 7.96, 15.74], [-4.35, 5.25, 16.53], [-2.06, 6.55, 17.42], [0.17, 7.99, 18.09], [-4.3, 9.85, 6.79], [2.16, 3.25, 7.39], [-6.45, 8.55, 8.47], [-4.3, 9.95, 9.2], [2.15, 3.28, 10.14], [-6.45, 8.67, 11.1], [-4.3, 10.05, 11.97], [2.15, 3.47, 12.88], [-6.45, 9.11, 13.92], [-4.17, 10.37, 14.66], [2.15, 3.75, 15.63], [-6.45, 9.24, 16.53], [-4.25, 10.55, 17.32], [-0.05, 0.02, 18.43], [0.0, 1.84, 6.79], [-2.14, 3.25, 7.39], [4.3, 4.55, 8.47], [0.0, 1.94, 9.2], [-2.15, 3.28, 10.14], [4.3, 4.67, 11.1], [0.0, 2.04, 11.97], [-2.15, 3.47, 12.88], [4.28, 4.83, 13.72], [-0.13, 2.45, 14.64], [-2.17, 3.89, 15.79], [4.29, 5.14, 16.5], [-0.04, 2.54, 17.36], [2.15, 3.75, 18.46], [-2.13, 4.61, 31.64], [-2.79, 6.66, 30.75], [-4.1, 4.15, 30.54], [-1.81, 2.67, 30.35], [-0.5, 5.17, 30.1], [-0.33, 1.3, 29.21], [-2.77, 5.4, 28.38], [3.1, 6.69, 27.95], [-0.49, 3.23, 27.79], [-0.07, 5.91, 27.36], [-2.09, 4.33, 26.52], [-2.93, 6.51, 25.83], [-4.07, 3.95, 25.4], [-1.81, 2.31, 25.21], [-0.7, 4.91, 24.77], [-0.28, 1.0, 24.03], [-2.96, 5.49, 23.02], [3.21, 6.71, 22.72], [-0.48, 2.94, 22.69], [-0.22, 5.63, 22.08], [-1.92, 4.14, 21.28], [-2.97, 6.23, 20.11], [2.06, 7.57, 19.95], [4.28, 5.49, 19.12], [0.03, 5.52, 19.2], [-0.7, 9.95, 31.64], [-7.81, 7.99, 30.75], [-2.67, 9.49, 30.54], [-0.38, 8.01, 30.35], [-5.52, 6.51, 30.1], [1.1, 6.64, 29.21], [-1.33, 10.74, 28.38], [-1.92, 8.03, 27.95], [0.94, 8.57, 27.79], [-5.09, 7.24, 27.36], [-0.65, 9.67, 26.52], [-7.95, 7.85, 25.83], [-2.63, 9.29, 25.4], [-0.38, 7.65, 25.21], [-5.68, 6.22, 24.77], [1.18, 6.33, 23.99], [-1.64, 10.85, 23.33], [-1.84, 8.02, 22.94], [1.01, 8.27, 22.62], [-5.15, 7.13, 22.13], [-0.52, 9.7, 21.74], [-7.89, 7.73, 20.77], [-2.1, 9.41, 18.86], [-0.81, 7.76, 20.47], [-5.72, 6.07, 19.69], [2.89, 3.27, 31.64], [2.23, 5.32, 30.75], [0.92, 2.82, 30.54], [-5.4, 9.35, 30.35], [4.52, 3.84, 30.1], [-3.92, 7.98, 29.21], [2.25, 4.07, 28.38], [1.66, 1.35, 27.95], [-4.08, 9.9, 27.79], [4.95, 4.57, 27.36], [2.93, 2.99, 26.52], [2.09, 5.18, 25.83], [0.95, 2.62, 25.4], [-5.4, 8.98, 25.21], [4.35, 3.56, 24.78], [-3.84, 7.6, 24.02], [2.01, 4.17, 23.34], [1.74, 1.32, 22.79], [-4.04, 9.63, 22.66], [4.81, 4.48, 22.11], [2.97, 2.93, 21.7], [2.19, 4.95, 20.72], [0.24, 2.69, 20.06], [-6.2, 9.14, 19.18], [-4.14, 10.78, 19.97]], "largest_force_eV_per_A": 0.016}, "notes_on_the_results": {"warnings": ["The joined cell has rearranged, moving an atom of Pd in Pd₄S by 1.5 Å, and another search could end elsewhere.", "The crystals have begun to react or mix, and the values include that. These atoms have lost at least half of their shortest bonds to their own crystal, and are bonded to the other: 2 Pd of Pd₄S (from S to Ta)."]}, "run_times": ["structure search with the learned potential PET-MAD and D3 (145 atoms): 491 s on 16 vCPUs (AMD EPYC).", "r²SCAN+rVV10 relaxation of a slab in our DFT code, 7 runs (70 to 145 atoms): 131 to 1,004 s each on 16 vCPUs (AMD EPYC, Intel Xeon).", "r²SCAN+rVV10 single point of a slab in our DFT code, 7 runs (70 to 145 atoms): 82 to 581 s each on 16 vCPUs (AMD EPYC, Intel Xeon)."]}